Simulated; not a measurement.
{"formula": "MgW2O6", "space_group": "Pmn2_1", "property": "surface energy and band edges", "of": {"face": "(0 1 0)", "terminations": ["2 O, with Mg at 0.88 Å beneath it as cut", "2 O, with Mg at 0.88 Å beneath it as cut"]}, "method": {"name": "r²SCAN+U (U = 3 eV on W) on a slab", "program": "dft"}, "notes": ["Those differ slightly, which adds to the error of any difference between the runs, and can by itself fail a check.", "The cut parts a slightly buckled plane of atoms, and a face that ends in the whole plane can have very different values.", "The cut breaks 15.7 Mg–O (2.19 Å) and 10.4 W–O (1.96 Å) bonds per nm², for the two new faces together.", "The slab's two sides end in the same planes, but their atoms may lie differently, so its energy and stress are their means, and any pair of numbers has one for each.", "In the slab, the orbitals that have a U started from the crystal's own filling. The free atoms were slightly shaken. The outer ions' other fillings weren't searched, and one may lie lower.", "The slab is bare and stoichiometric. A learned potential (PET-OMat) chose its cut and starting positions, from which r²SCAN+U relaxed it.", "The values leave out spin–orbit coupling.", "The remaining notes are on the crystal's structure and ground state.", "The gap in r²SCAN+U may be too narrow, but a U on Mo or W can also open a gap in a crystal that is really a metal.", "The magnetic orders were compared without spin–orbit coupling, which is strong on W, and can change which is lowest.", "r²SCAN+U can choose the wrong magnetic order, or give one to a crystal that really has none.", "A U can give moments to a compound with one d electron that really has none, as it does the metal SrVO₃, and VO₂, whose ions really pair."], "caution": "Some of these results are doubtful; see the notes after them.", "values": {"mean_surface_energy_J_per_m2": null, "ionisation_energy_eV": null, "electron_affinity_eV": null}, "structure": {"cell": {"a": 7.517, "b": 5.439, "c": 5.093}, "sites": [["Mg", "2a", 0, 0.1779, 0], ["W", "4b", 0.2463, 0.7412, 0.0185], ["O", "2a", 0, 0.2707, 0.387], ["O", "2a", 0, 0.7946, 0.1304], ["O", "4b", 0.1824, 0.4463, 0.8584], ["O", "4b", 0.1914, 0.9839, 0.7499]], "relaxed_in": "r²SCAN+U (U = 3 eV on W)", "starting_structure": "a calculated one from the Alexandria database", "slab": {"atoms": 36, "thickness_A": 10.9, "surface_cell": {"a": 5.09, "b": 7.52, "gamma": 90.0}}}, "ground_state": {"method": "r²SCAN+U", "program": "dft", "energy_above_hull_meV_per_atom": 133, "magnetic_order": "antiferromagnetic"}, "notes_on_the_results": {"notes": ["The slab, or the cell that it's set against, may not have kept the crystal's state of spins and orbitals. So its figures are unreliable, and none is given as a value.", "The remaining notes are on the crystal's structure and ground state.", "Against the structure on which the magnetic orders were first compared, the lowest one's relaxation strains the crystal by up to 1.4% and shifts atoms by up to 0.07 Å."], "on_the_method": {"known_error": "None applies, since it gives no value."}}, "run_times": {"this_property": ["The learned potential PET-OMat, first guess at the structure, which DFT may not use (18 atoms): 12 s on 4 vCPUs (AMD EPYC).", "The learned potential PET-OMat, screening and relaxations of candidate slabs, 4 runs: from 3.6 min (at most 96 atoms, 1 face) to 8.5 min (at most 96 atoms, 13 faces) on 16 vCPUs (AMD EPYC), summing to 20 min.", "r²SCAN+U relaxation in a fixed cell, 11 runs (spin-polarised): from 64 s (18 atoms, 168 k-points, 7 steps) to 7.9 min (72 atoms, 15 k-points, cell with vacuum, 12 steps) on 16 vCPUs (AMD EPYC), summing to 43 min.", "r²SCAN+U single point, 16 runs (spin-polarised): from 23 s (18 atoms, 180 k-points) to 11 min (54 atoms, 110 k-points, cell with vacuum) on 16 vCPUs (AMD EPYC), summing to 33 min.", "r²SCAN+U single point with band energies, 3 runs (spin-polarised): from 14 s (18 atoms, 96 k-points, bands at 1 k-point) to 7.8 min (108 atoms, 18 k-points, bands at 22 k-points, cell with vacuum) on 16 vCPUs (AMD EPYC), summing to 11 min.", "r²SCAN+U single point with band energies (18 atoms, 32 k-points, bands at 1 k-point, spin-polarised): 19 s on 4 vCPUs (AMD EPYC).", "HSE06 single point with band energies (18 atoms, 32 k-points, bands at 3 k-points, spin-polarised): 74 s on 16 vCPUs (AMD EPYC).", "PBEsol+U single point, 2 runs (18 atoms, 18 k-points, spin-polarised): 10 to 11 s each on 4 vCPUs (AMD EPYC).", "PBEsol+U search for the lowest filling of the orbitals (18 atoms, 18 k-points, spin-polarised, light settings): 53 s on 4 vCPUs (AMD EPYC).", "HSE06 single point with band energies (18 atoms, 32 k-points, bands at 3 k-points, spin-polarised): 2.7 min on 16 vCPUs (AMD EPYC).", "HSE06 single point (72 atoms, 8 k-points, spin-polarised, cell with vacuum): 2.8 h on 32 vCPUs (AMD EPYC).", "HSE06 single point (36 atoms, 12 k-points, spin-polarised, cell with vacuum): 62 min on 16 vCPUs (AMD EPYC).", "Together these used 137 vCPU-hours.", "These runs were for 5 cuts of its faces together."]}}